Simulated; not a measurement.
{"fragment": "W(CO)6", "formula": "WC6O6", "face": "W(110)", "about": "Part of a network of reactions for the thermal atomic layer deposition of W on itself. The slab was cut from the crystal at rev-vdW-DF2's lattice (a = 3.172 Å), and is 6.7 Å thick, with its lowest 50% of atoms held. In rev-vdW-DF2's tests of this slab with Cl, CO and an adatom, a finer k-mesh than the energies' moved an energy of adsorption by up to 0.04 eV (2.1%), a wider cell (where the site was the same) by 0.010 eV (0.5%), and more held layers by 0.02 eV (0.8%), where the percentages are of those energies' mean size.", "method": "Plane-wave PAW DFT. rev-vdW-DF2 made the structures and vibrations, from starts that learned potentials proposed, and r²SCAN+rVV10, optB88-vdW and RPBE are single points on those structures. optB88-vdW is close kin to rev-vdW-DF2, so their agreement shows little, and RPBE has no dispersion, so it binds large fragments too weakly. A star marks what is adsorbed. Each fragment is alone in its cell on a clean face, where a film that grows is crowded and rough. Energies are electronic, with no zero-point energy unless they say so. The slab is W100, with its lowest 50 atoms held, in a cell of 1.78 nm² by 27.5 Å, with a dipole correction. Its k-mesh is 2×2 shifted for structures and 3×3 shifted for energies, which are extrapolated from a Gaussian smearing of 0.2 eV. Each energy had a search for lower electronic states. rev-vdW-DF2's also tested for a magnet, and the other methods have spin only where it found one. Free molecules and solids were relaxed in rev-vdW-DF2 too, in cells and meshes of their own, and each method has one cutoff for them and the slab. Atoms count as bonded within 1.22 times the sum of their covalent radii plus 0.1 Å, and hollows of different stacking aren't told apart. Wavenumbers are with the slab held still, so by the reduced mass the stretch of a bond to one of its atoms is too low, by up to about half where that atom is much the lighter.", "search": "The learned potential PET-MAD relaxed 112 starts, which were made by bringing the free molecule down onto the face, so a form that lies behind a barrier isn't among them. It then tried 96 changes to the lowest. Another learned potential relaxed 144 more starts. DFT relaxed 4 of the proposed structures. Its metal stayed off the slab. ", "known_errors": ["Against 9 binding energies of H, O and small molecules on Ru, Rh and Ir, derived from measurements, the mean absolute error was 0.33 eV (29% of the mean size) in rev-vdW-DF2, 0.49 (43%) in r²SCAN+rVV10, 0.33 (29%) in optB88-vdW and 0.29 (25%) in RPBE. In rev-vdW-DF2, all of them were too strong. RPBE's error is mostly that of NH₃ and two alkanes, which it binds too weakly or not at all. In rev-vdW-DF2, 7 differences between them of over 0.2 eV (0.61 on average) were 25% off, and 100% had the right sign. So rev-vdW-DF2 missed our pass mark (0.2 eV and 25%, with differences under 50% off and 85% right in sign). Trends between faces are barely tested. No measured case had a halogen, a precursor or a large ligand, or was on Mo or a compound.", "In all 26 whole reactions that were checked against tabulated enthalpies (of metal halides, carbonyls and RuO₄), all four methods put the way from the gaseous precursor to the film too far uphill, by a mean 1.6 to 1.9 eV a molecule (47% to 57% of the mean size). Their spread doesn't show this error, and how it's shared among the steps is unknown.", "A random 75 early fragments were searched again, about three times as hard and from another seed. In rev-vdW-DF2 that found a state over 0.1 eV lower (3% of a mean formation energy) in 6 of them, by at most 0.8 eV. The larger ones among them had had about 50 to 65 starts on PET-MAD, where later ones have 112."], "adsorption_energy_eV": {"reaction": "W(CO)6(g) → W(CO)6*", "rev-vdW-DF2": -0.38, "r²SCAN+rVV10": -0.55, "optB88-vdW": -0.5, "RPBE": 0.35, "range": "0.90 eV, 202% of their mean size (0.17 eV without RPBE)", "signs": "differ, but only by RPBE's"}, "formation_energy_eV": {"reaction": "W(solid) + 6 CH4(g) + 6 H2O(g) → W(CO)6* + 18 H2(g)", "rev-vdW-DF2": 11.16, "r²SCAN+rVV10": 12.79, "optB88-vdW": 10.33, "RPBE": 12.25, "range": "2.46 eV, 21% of their mean size (2.46 eV without RPBE)", "signs": "agree"}, "desorption": {"about": "Whole, by detailed balance with an ideal gas, assuming that every collision sticks with no barrier, on 15 sites a nm². It may react sooner. The adsorbate's atoms vibrate harmonically on a rigid slab, with imaginary modes and those under 50 cm⁻¹ raised to that, which understates the entropy of what is loosely bound.", "°C": [200, 300, 400], "rev-vdW-DF2_zero_point_change_on_adsorbing_eV": 0.02, "free_energy_of_adsorption_at_10_Pa_eV": {"r²SCAN+rVV10": [0.76, 1.02, 1.28], "optB88-vdW": [0.81, 1.07, 1.33]}, "log10_rate_constant_per_s": {"r²SCAN+rVV10": [11.7, 12.6, 13.1], "optB88-vdW": [12.3, 13.0, 13.5], "range": [0.6, 0.4, 0.4]}, "unbound_at_this_structure_or_too_weakly_bound_for_a_rate_in": ["rev-vdW-DF2", "RPBE"]}, "in_rev-vdW-DF2": {"bonded": "O to 1 W", "bonds_to_the_slab_Å": {"O5–W(s)": [2.31]}, "own_bonds_Å": {"W1–C2": 2.06, "C2–O3": 1.15, "W1–C4": 2.01, "C4–O5": 1.17, "W1–C6": 2.06, "C6–O7": 1.15, "W1–C8": 2.07, "C8–O9": 1.15, "W1–C10": 2.06, "C10–O11": 1.15, "W1–C12": 2.06, "C12–O13": 1.15}, "bader_charge_e": -0.12, "bader_charges_e": {"W1": 1.59, "C2": 0.84, "O3": -1.09, "C4": 0.74, "O5": -1.21, "C6": 0.84, "O7": -1.09, "C8": 0.85, "O9": -1.09, "C10": 0.85, "O11": -1.11, "C12": 0.85, "O13": -1.1}, "work_function_eV": {"clean": 5.04, "with_it": 4.62}, "d_band_centre_of_the_bonded_atoms_when_clean_eV": 0.01, "largest_move_of_a_slab_atom_Å": 0.07, "wavenumbers_cm-1": "10 11 13 31 33 37 58 61 63 75 78 78 82 115 129 341 346 349 380 380 386 417 427 462 464 465 470 511 514 515 572 576 577 1858 1984 1988 2010 2011 2093", "structure_Å": "W1 0.00 0.00 5.05; C2 1.78 -0.57 5.91; O3 2.78 -0.89 6.39; C4 0.45 -1.01 3.37; O5 0.69 -1.57 2.37; C6 -0.92 -1.67 5.83; O7 -1.43 -2.61 6.26; C8 -0.49 1.07 6.76; O9 -0.77 1.66 7.70; C10 -1.80 0.59 4.22; O11 -2.81 0.91 3.78; C12 0.92 1.69 4.30; O13 1.43 2.64 3.91; W(s) 0.75 -1.66 0.07"}, "run_times": ["a search for a fragment's poses with the learned potential PET-MAD (113 atoms): 1,053 s on 16 vCPUs (Intel Xeon).", "relaxations with a learned potential, and not DFT (113 atoms): 11 s on one shared H100.", "rev-vdW-DF2 relaxation of a slab, 5 runs (100 to 113 atoms): 89 to 1,005 s each on 16 vCPUs (AMD EPYC, Intel Xeon).", "rev-vdW-DF2 single point on a slab, with a search for lower electronic states, 2 runs (100 atoms): 181 to 1,308 s each on 16 vCPUs (AMD EPYC, Intel Xeon).", "r²SCAN+rVV10 single point on a slab, with a search for lower electronic states, 2 runs (100 to 113 atoms): 455 to 1,417 s each on 16 vCPUs (Intel Xeon).", "optB88-vdW single point on a slab, with a search for lower electronic states, 2 runs (100 to 113 atoms): 126 to 369 s each on 16 vCPUs (AMD EPYC, Intel Xeon).", "RPBE single point on a slab, with a search for lower electronic states, 2 runs (100 to 113 atoms): 139 to 161 s each on 16 vCPUs (AMD EPYC, Intel Xeon).", "a run of the DFT code that needed more memory (113 atoms): 372 s on 16 vCPUs (AMD EPYC).", "rev-vdW-DF2 single point on a slab, with a search for lower electronic states (113 atoms): 278 s on 32 vCPUs (Intel Xeon).", "rev-vdW-DF2 force constants of an adsorbate by finite differences in the DFT code, 3 runs (113 atoms): 1,185 to 3,623 s each on 16 vCPUs (AMD EPYC, Intel Xeon)."]}